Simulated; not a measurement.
{"formula": "CaAg5Zn2", "space_group": "Immm", "property": "relaxed structure and formation energy", "method": {"name": "r²SCAN", "program": "dft", "known_error": "On alloys and other crystals with few anions or none in our tests, it missed measured formation enthalpies by 0.05 eV per atom and volumes by 1.5% on average. Its competing phases and elements may have used any of our builds. Put on one zero, their energies agreed within 0.13 meV per atom in nine of ten, but about one magnetic run in fifty ended in another state."}, "notes": ["A learned potential took the relaxation's first steps, and DFT finished it. No distortion of lower symmetry was looked for, except any that an order of spins or orbitals brings, so the crystal may be unstable against one.", "The hull is built from a list of measured and predicted phases of these elements, in the same method. Most of those were relaxed by a learned potential and then loosely by DFT, which in a few left the potential's cell as it was.", "In our tests the cohesive energies of 22 transition metals missed by 0.4 eV per atom on average, and a compound carries its elements' errors in proportion.", "The states at the Fermi level are averaged over about 0.1 eV.", "A label such as Ag1 counts that element's sites, in the structure's order.", "The formation energy is relative to fcc Ca, fcc Ag and hcp Zn.", "Our list of phases has no other structure of this formula, so none was compared."], "structure": {"cell": {"a": 3.963, "b": 7.702, "c": 10.086}, "sites": [["Ca", "2a", 0, 0, 0], ["Ag", "2d", 0.5, 0, 0.5], ["Ag", "8l", 0, 0.1919, 0.3546], ["Zn", "4j", 0.5, 0, 0.2406]], "relaxed_in": "r²SCAN", "before_relaxation": {"source": "a calculated one from the Alexandria database", "space_group": "Immm", "cell": {"a": 3.938, "b": 7.826, "c": 10.311}, "sites": [["Ca", "2a", 0, 0, 0], ["Ag", "2d", 0.5, 0, 0.5], ["Ag", "8l", 0, 0.1955, 0.3567], ["Zn", "4j", 0.5, 0, 0.2415]]}}, "values": {"formation_energy_eV_per_atom": -0.096, "energy_above_hull_meV_per_atom": 76, "cohesive_energy_eV_per_atom": 2.52, "band_gap_eV": 0.0, "states_at_fermi_level_per_eV_per_atom": 0.33, "unenhanced_sommerfeld_coefficient_mJ_per_K2_per_mol_of_atoms": 0.78, "density_g_per_cm3": 7.66, "volume_Å3_per_atom": 19.24, "magnetic_order": "none", "dimensions_of_bonding": 3, "is_polar": false, "nearest_neighbours_Å": {"Ag–Zn": 2.56, "Ca–Zn": 3.13}, "neighbours": {"Ca": "4 Zn at 3.13 Å and 8 Ag at 3.42 Å", "Ag1": "2 Zn at 2.62 Å and 8 Ag at 2.87 Å", "Ag2": "3 Zn (1 at 2.56 and 2 at 2.73 Å), 6 Ag at 2.87 to 3.03 Å and 2 Ca at 3.42 Å", "Zn": "7 Ag (2 at 2.56, 1 at 2.62 and 4 at 2.73 Å) and 2 Ca at 3.13 Å"}, "shortest_distances_of_other_pairs_Å": {"Ca–Ca": 3.96, "Zn–Zn": 3.96}, "lowest_mixture_of_other_formulas": [{"formula": "CaAg8Zn4", "space_group": "I4/mmm", "share_of_atoms": 0.625, "formation_energy_eV_per_atom": -0.14, "structure_is_from": "OQMD"}, {"formula": "Ca2Ag7", "space_group": "Cmcm", "share_of_atoms": 0.26, "formation_energy_eV_per_atom": -0.218, "structure_is_from": "the Materials Project"}, {"formula": "CaAg2Zn3", "space_group": "P6/mmm", "share_of_atoms": 0.115, "formation_energy_eV_per_atom": -0.238, "structure_is_from": "Alexandria"}], "energy_above_that_mixture_meV_per_atom": 76}, "notes_on_the_results": {"notes": ["No lower state came from starting with parallel spins."]}, "run_times": {"relaxation_and_ground_state": ["The learned potential PET-MAD, first guess at the structure, which DFT may not use (8 atoms): 11 s on 4 vCPUs (AMD EPYC).", "r²SCAN single point, 5 runs (8 atoms): from 10 s (288 k-points, light settings) to 21 s (640 k-points) on 4 vCPUs, summing to 74 s.", "r²SCAN relaxation (8 atoms, 288 k-points, 6 steps): 13 s on 16 vCPUs (AMD EPYC).", "r²SCAN single point with band energies (8 atoms, 288 k-points, bands at 268 k-points): 14 s on 16 vCPUs (AMD EPYC).", "Together these used 13 vCPU-minutes."]}}